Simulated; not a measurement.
{"formula": "SrLaAsSe", "space_group": "R3m", "property": "point defect", "of": {"defect": "Zr on La's site"}, "method": {"name": "DD-RSH-CAM supercell at one k-point, with the atoms held where r²SCAN+rVV10 left them after a search in PBEsol, and corrected for its size", "program": "VASP 6.6.1, with our DFT code for the band gap and the permittivities, and pydefect 0.10.1 for the correction", "known_error": "Seventeen donors' levels were 0.19 eV from measured ones on average, but the six deeper than 0.1 eV were 0.4 off and the worst 1.7."}, "notes": ["Charges from +1 to −1 were calculated, in a supercell of 48 atoms whose images lie 11.7 Å apart. There, at one mean-value k-point, away from Γ, VASP relaxed ten defect structures with PBEsol, and then, with r²SCAN+rVV10, the best at each charge that the defect held. A relaxation stops, often at its first step in the second functional, once it is predicted to gain under 4 meV more in the first or 8 meV in the second, and that gain is counted. One that runs out of steps may have up to 50 meV left. The size correction (after Kumagai and Oba) uses a static permittivity of 14.8 to 19.6 by axis.", "Only the nearest neighbours are listed, so longer bonds may be left out.", "A shallow level's depth isn't the hybrid's own, since the model takes its mass and permittivity from the study in r²SCAN.", "The remaining notes are on the crystal's structure and ground state.", "The gap in r²SCAN+rVV10 is typically 20 to 30% too narrow, by our tests."], "caution": "Some of these results are doubtful; see the notes after them.", "values": {"host_band_gap_eV": 1.47, "stable_charges": [1, 0], "transition_levels": [{"charges": "+1/0", "above_valence_band_eV": 1.45, "below_conduction_band_eV": 0.02, "kind": "shallow donor"}]}, "structure": {"cell": {"a": 4.402, "c": 21.583}, "sites": [["Sr", "3a", 0, 0, 0], ["La", "3a", 0, 0, 0.4933], ["As", "3a", 0, 0, 0.753], ["Se", "3a", 0, 0, 0.2456]], "relaxed_in": "r²SCAN+rVV10", "starting_structure": "a calculated one from the Alexandria database"}, "ground_state": {"method": "r²SCAN+rVV10", "program": "our DFT code", "energy_above_hull_meV_per_atom": 65, "magnetic_order": "none"}, "notes_on_the_results": {"notes": ["VASP then ran DD-RSH-CAM on two of the defect's structures and on the perfect cell, with the atoms held. Those are the states that were stable in r²SCAN or might become so, with any other spin that lay lowest in PBEsol but that neither of the two could hold, and the hybrid hasn't tested any other charge. The valence-band top is the perfect cell's highest level, moved by r²SCAN's step from its k-point to the true top, and the gap of 1.5 eV is DD-RSH-CAM's by our DFT code. DD-RSH-CAM's share of exact exchange falls from 100% at short range to 13% at long range, which is the inverse of the crystal's electronic permittivity, and is half way between at 0.4 Å.", "As the Fermi level rises through the gap, the defect's charge goes from +1 to 0. (+1/0) is shallow: no deeper state of its electron was found, and a hydrogen-like model with a calculated band mass of 0.36 free-electron masses binds it by roughly 0.016 eV. No negative state was found to be stable in the gap.", "Counting from the valence-band top, the study from r²SCAN+rVV10's energies, in HSE06's gap of 1.4 eV, has (+1/0) shallow, about 0.016 eV from the conduction-band bottom by a hydrogen-like model.", "At a charge of +1, it has 3 As at 2.70 Å and 3 Se at 3.04 Å, where La had 3 As at 3.00 Å and 3 Se at 3.14 Å.", "Where Zr has a partly filled d or f shell, its levels are less sure, since its structures and spins come from semilocal functionals, and a hybrid too can misplace such a shell. Much of the conduction-band bottom lies on La, whose 4f levels r²SCAN+rVV10 misplaces, so the defect's levels are less sure than usual. At a charge of −1 the extra electrons spread widely from each of the search's usual starting structures that settled in PBEsol, whose conduction band lies too low. So four distorted starting structures were relaxed again at a k-point where that band lies 0.27 eV higher. None gave a settled structure with those electrons localised in the gap. A DX centre isn't ruled out."]}, "run_times": {"this_property": ["Our DFT code, r²SCAN DFPT permittivity and Born charges with their ground state (4 atoms, 196 k-points, further k-points of its own for the field's response): 71 s on 4 vCPUs (AMD EPYC).", "Our DFT code, RPA@r²SCAN dielectric matrix at one q-point with its ground state (4 atoms, 4 k-points, 1,084 empty bands, 150 eV screening cutoff): 10 s on 16 vCPUs (Intel Xeon).", "Our DFT code, DD-RSH-CAM single point (4 atoms, 108 k-points): 30 s on 16 vCPUs (Intel Xeon).", "Our DFT code, r²SCAN single point, 2 runs (4 atoms): 5 s (108 k-points) and 9 s (338 k-points) on 4 vCPUs (AMD EPYC).", "Our DFT code, r²SCAN single point with band energies, 3 runs (4 atoms): from 5 s (108 k-points, bands at 8 k-points) to 11 s (108 k-points, bands at 69 k-points) on 4 vCPUs (AMD EPYC), summing to 24 s.", "Our DFT code, HSE06 single point (4 atoms, 108 k-points): 16 s on 16 vCPUs (AMD EPYC).", "Our DFT code, r²SCAN DFPT Γ-point phonons, permittivity and Born charges with their ground state (4 atoms, 196 k-points, further k-points of its own for the field's response): 23 s on 16 vCPUs (AMD EPYC).", "pydefect, finite-size charge corrections, 11 runs: 2 to 3 s each on 4 vCPUs, summing to 28 s.", "Its runs, timed or not, include those on the perfect crystal, and the semilocal search for the defect's structures."]}}